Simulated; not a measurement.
{"formula": "FeGa3", "space_group": "P4_2/mnm", "property": "sound speeds, the Debye temperature, and rough estimates of the thermal conductivity", "method": {"name": "Christoffel's equation for sound, starting from the crystal as relaxed in vdW-DF3-opt2", "program": "VASP 6.6.1", "run_in": "vdW-DF3-opt2", "by_quantity": ["Debye temperature, longitudinal speed of sound, transverse speed of sound: vdW-DF3-opt2, from the elastic constants"], "in_general": "The elastic constants, from strained cells in the ground state's own method, give the speeds and the Debye temperature. Cahill's model gives the conductivity of a glass, and Slack's formula a rough one for the crystal, with no scattering calculated and the anharmonicity guessed from Poisson's ratio. In our test on 51 measured crystals, with r²SCAN's elastic constants, Slack's was typically off by a factor of 2.6, either way. The ground state's own program gives the stresses. Our own scripts fit the elastic constants to them, and apply the published formulas."}, "values": {"longitudinal_sound_speed_of_a_polycrystal_in_km/s": 5.33, "shear_sound_speed_of_a_polycrystal_in_km/s": 3.13, "Debye_mean_of_the_sound_speeds_in_km/s": 3.45, "highest_sound_speed_in_any_direction_in_km/s": 5.59, "lowest_sound_speed_in_any_direction_in_km/s": 2.6, "acoustic_impedance_of_a_polycrystal_in_MRayl": 37.0, "Debye_temperature_from_the_elastic_constants_in_K": 409, "least_lattice_thermal_conductivity_at_300_K_by_Cahill's_model_in_W/(m_K)": 0.91, "lattice_thermal_conductivity_at_300_K_by_Slack's_formula_in_W/(m_K)": 9.3}, "structure": {"cell": {"a": 6.227, "c": 6.534}, "sites": [["Fe", "4f", 0.1566, 0.1566, 0], ["Ga", "4c", 0, 0.5, 0], ["Ga", "8j", 0.3447, 0.3447, 0.2626]], "relaxed_in": "vdW-DF3-opt2", "starting_structure": "a measured one from the Crystallography Open Database"}, "notes_on_the_results": {"notes": ["Sound, from the elastic constants by VASP's vdW-DF3-opt2: in a polycrystal 5.33 km/s lengthwise and 3.13 in shear, from a bulk modulus of 107 GPa, a shear modulus of 68.0 GPa and a density of 6.95 g/cm³. Its acoustic impedance is 37.0 MRayl.", "The three waves' speeds in km/s are 5.28, 3.43 and 3.42 along a; 4.61, 3.43 and 3.43 along c. Over all directions they range from 2.60 to 5.59.", "Debye temperature: 409 K, from a mean speed of 3.45 km/s, which is over the single crystal's directions and weights the slowest waves most.", "Cahill's model gives 0.91 W/(m K) at 300 K for the conductivity that its lattice would have as a glass, which is roughly the least that it could have.", "Slack's formula gives 9.3 W/(m K) at 300 K, for 16 atoms in the primitive cell and a Grüneisen parameter of 1.44, which is only guessed from Poisson's ratio, 0.24. No scattering of phonons was calculated."]}, "run_times": {"this_calculation": ["The learned potential PET-OMat, finite-difference Hessian to precondition DFT's relaxation, 4 runs (16 atoms): 9 to 10 s each on 4 vCPUs (AMD EPYC), summing to 37 s.", "VASP, vdW-DF3-opt2 relaxation in a fixed cell for the elastic constants, 4 runs (16 atoms, 9×9×9 k-mesh): from 17 min to 27 min (both of those: 3 steps) on 32 vCPUs (AMD EPYC), summing to 87 min.", "Together these used 46 vCPU-hours."]}}